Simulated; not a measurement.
{"series": "Ne through openings in monolayer 1H-MoSe₂", "what_changes": "the opening", "about": "These values are gathered from the members' own records, and the series may have further members that aren't given here. A pair of members is compared in the methods that have both. The methods disagree on it if two put it in opposite orders, each by more than any stated margin, and it's otherwise too close to tell if one is within that margin. Signs are counted likewise. A percentage is null where the mean size is within the margin. Agreement between methods doesn't show that they're right.", "quantities": [{"quantity": "the highest saddle on the lowest way through that was found, over the free gas and the empty sheet (negative where it's no barrier to a molecule that comes from the gas), in eV", "methods_and_checks": ["Plane-wave PAW DFT in VASP 6.6.1, on a neutral, free-standing sheet. r²SCAN+rVV10 (in TaS₂ and NbS₂, rev-vdW-DF2) relaxed the minima and paths, which the learned potential PET-MAD-S 1.6 proposed, and the other functionals are single points at its structures. Energies are static, with no zero-point terms. This kind missed four of its five marks against measurements, in r²SCAN+rVV10, one of them only for want of two rates. The barriers out of bilayer silica's cage for Ar, Kr and Xe are 1% under, 11% over and 22% over those that we infer from release temperatures on Ru (Zhong et al., Adv. Funct. Mater. 29, 1806583), so their rise from Ar to Xe is 57% too steep. Ten wells on graphene are 19% deeper in all than values scaled from graphite's, and neon's twice as deep. Three wells' heights are within 4%. Of twelve measured limits on rates through perfect sheets, ten are met, and for two we have no rate. We found no measured barrier for a known vacancy, boundary or hole, so those are unchecked. The search can miss a lower path or minimum. Eight random cases were searched again, harder and from another seed: seven gave the same within 2 meV, and one a top 16% higher. In cells 1.8 times as large, three cases on graphene and h-BN had tops and wells within 7%. The other functionals are at the main one's lattice constant, so part of their spread is strain. In graphene and h-BN, RPBE gains about 0.8 eV for each Å by which the sheet's bonds lengthen in all, which can be most of a low barrier, and rev-vdW-DF2 a third of that. On the chalcogenides that turns the relaxations' noise into up to 0.01 eV, or all of helium's well. "], "members": [{"member": "O in place of one Se of the upper face", "note": "There is no barrier to give, as the learned potential found no way on which the gas came through whole and left the sheet's atoms in their places. DFT didn't test that."}, {"member": "no defect", "r²SCAN+rVV10": 6.87, "HSE06+D3(BJ)": 7.23, "rev-vdW-DF2": 6.83, "RPBE+D3(0)": 7.28}, {"member": "one Mo vacancy", "note": "In r²SCAN+rVV10 the cell's moment at the top isn't that of the empty sheet and the free gas, so the top and any rate assume that the spin changes freely on the way. 1 of the proposed minima didn't relax in DFT, and could be lower.", "r²SCAN+rVV10": 2.35, "HSE06+D3(BJ)": 2.32, "rev-vdW-DF2": 2.28, "RPBE+D3(0)": 2.62}, {"member": "one Se vacancy in the upper face", "note": "In the well that counts as within the opening the gas lies outside the sheet, one of whose atoms is 1.6 Å from its place, so its energy includes that change.", "r²SCAN+rVV10": 6.23, "HSE06+D3(BJ)": 5.88, "rev-vdW-DF2": 6.3, "RPBE+D3(0)": 6.8}, {"member": "a vacancy of one Mo and three of its Se neighbours (cut from the upper face)", "r²SCAN+rVV10": 2.02, "HSE06+D3(BJ)": 1.8, "rev-vdW-DF2": 2.29, "RPBE+D3(0)": 2.45}], "agreement": {"margin": 0.05, "all methods": {"on_each_member's_sign": {"agree": 4, "disagree": 0}, "on_each_pair's_order": {"agree": 5, "disagree": 0, "too_close_to_tell": 1}}, "HSE06+D3(BJ) against r²SCAN+rVV10": {"on_each_member's_sign": {"agree": 4, "disagree": 0}, "on_each_pair's_order": {"agree": 6, "disagree": 0}, "mean_difference": -0.06, "mean_absolute_difference_as_percent_of_the_mean_size": 5.5, "mean_absolute_difference_in_changes_between_members_as_percent_of_their_mean_size": 12.6}, "rev-vdW-DF2 against r²SCAN+rVV10": {"on_each_member's_sign": {"agree": 4, "disagree": 0}, "on_each_pair's_order": {"agree": 5, "disagree": 0, "too_close_to_tell": 1}, "mean_difference": 0.0575, "mean_absolute_difference_as_percent_of_the_mean_size": 2.6, "mean_absolute_difference_in_changes_between_members_as_percent_of_their_mean_size": 6.1}, "RPBE+D3(0) against r²SCAN+rVV10": {"on_each_member's_sign": {"agree": 4, "disagree": 0}, "on_each_pair's_order": {"agree": 6, "disagree": 0}, "mean_difference": 0.42, "mean_absolute_difference_as_percent_of_the_mean_size": 9.6, "mean_absolute_difference_in_changes_between_members_as_percent_of_their_mean_size": 5.0}}}, {"quantity": "the lowest unbonded minimum that was found at the opening before any hump of the way through, from above, over the free gas and the empty sheet (negative where it binds), in eV", "methods_and_checks": ["Plane-wave PAW DFT in VASP 6.6.1, on a neutral, free-standing sheet. r²SCAN+rVV10 (in TaS₂ and NbS₂, rev-vdW-DF2) relaxed the minima and paths, which the learned potential PET-MAD-S 1.6 proposed, and the other functionals are single points at its structures. Energies are static, with no zero-point terms. This kind missed four of its five marks against measurements, in r²SCAN+rVV10, one of them only for want of two rates. The barriers out of bilayer silica's cage for Ar, Kr and Xe are 1% under, 11% over and 22% over those that we infer from release temperatures on Ru (Zhong et al., Adv. Funct. Mater. 29, 1806583), so their rise from Ar to Xe is 57% too steep. Ten wells on graphene are 19% deeper in all than values scaled from graphite's, and neon's twice as deep. Three wells' heights are within 4%. Of twelve measured limits on rates through perfect sheets, ten are met, and for two we have no rate. We found no measured barrier for a known vacancy, boundary or hole, so those are unchecked. The search can miss a lower path or minimum. Eight random cases were searched again, harder and from another seed: seven gave the same within 2 meV, and one a top 16% higher. In cells 1.8 times as large, three cases on graphene and h-BN had tops and wells within 7%. The other functionals are at the main one's lattice constant, so part of their spread is strain. In graphene and h-BN, RPBE gains about 0.8 eV for each Å by which the sheet's bonds lengthen in all, which can be most of a low barrier, and rev-vdW-DF2 a third of that. On the chalcogenides that turns the relaxations' noise into up to 0.01 eV, or all of helium's well. "], "members": [{"member": "O in place of one Se of the upper face", "r²SCAN+rVV10": -0.085, "HSE06+D3(BJ)": -0.061, "rev-vdW-DF2": -0.063, "RPBE+D3(0)": -0.058}, {"member": "no defect", "r²SCAN+rVV10": -0.051, "HSE06+D3(BJ)": -0.043, "rev-vdW-DF2": -0.034, "RPBE+D3(0)": -0.038}, {"member": "one Mo vacancy", "r²SCAN+rVV10": -0.05, "HSE06+D3(BJ)": -0.044, "rev-vdW-DF2": -0.032, "RPBE+D3(0)": -0.036}, {"member": "one Se vacancy in the upper face", "r²SCAN+rVV10": -0.086, "HSE06+D3(BJ)": -0.065, "rev-vdW-DF2": -0.053, "RPBE+D3(0)": -0.056}, {"member": "a vacancy of one Mo and three of its Se neighbours (cut from the upper face)", "r²SCAN+rVV10": -0.081, "HSE06+D3(BJ)": -0.058, "rev-vdW-DF2": -0.045, "RPBE+D3(0)": -0.046}], "agreement": {"margin": 0.02, "all methods": {"on_each_member's_sign": {"agree": 5, "disagree": 0}, "on_each_pair's_order": {"agree": 0, "disagree": 0, "too_close_to_tell": 10}}, "HSE06+D3(BJ) against r²SCAN+rVV10": {"on_each_member's_sign": {"agree": 5, "disagree": 0}, "on_each_pair's_order": {"agree": 2, "disagree": 0, "too_close_to_tell": 8}, "mean_difference": 0.0164, "mean_absolute_difference_as_percent_of_the_mean_size": 23.2, "mean_absolute_difference_in_changes_between_members_as_percent_of_their_mean_size": 48.1}, "rev-vdW-DF2 against r²SCAN+rVV10": {"on_each_member's_sign": {"agree": 5, "disagree": 0}, "on_each_pair's_order": {"agree": 3, "disagree": 0, "too_close_to_tell": 7}, "mean_difference": 0.0252, "mean_absolute_difference_as_percent_of_the_mean_size": 35.7, "mean_absolute_difference_in_changes_between_members_as_percent_of_their_mean_size": 50.0}, "RPBE+D3(0) against r²SCAN+rVV10": {"on_each_member's_sign": {"agree": 5, "disagree": 0}, "on_each_pair's_order": {"agree": 1, "disagree": 0, "too_close_to_tell": 9}, "mean_difference": 0.0238, "mean_absolute_difference_as_percent_of_the_mean_size": 33.7, "mean_absolute_difference_in_changes_between_members_as_percent_of_their_mean_size": 56.6}}}]}